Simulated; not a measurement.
{"formula": "AcSb5O12", "space_group": "R-3m", "property": "Mössbauer parameters", "of": {"nucleus": "121Sb"}, "method": {"name": "r²SCAN", "program": "dft", "known_error": "In our tests its isomer shifts missed 16 measured ones by 0.5 mm/s on average, and its quadrupole couplings missed 83 measured ones of various elements, three of them Sb's, by 10% in the median."}, "notes": ["The parameters are for atoms at rest. Velocities are for the γ ray of 37.13 keV. The coupling is eQVzz, for the ground level's tabulated quadrupole moment Q of −543 mb (Stone, IAEA, INDC(NDS)-0833, 2021). A site's number counts its element's sites in the structure's order.", "The isomer shift is against InSb, from the density at the nucleus by a straight line that is fitted to the measured shifts of 16 sites. In our tests that line put InSb itself at +0.47 mm/s, and not at zero. How well it ranks similar crystals hasn't been tested.", "Spin–orbit coupling is left out, which can move the gradients at and beside Sb. In our tests it moved some heavy elements' by next to nothing, and Bi's in Bi₂Se₃ by over half.", "The remaining notes are on the crystal's structure and ground state.", "The gap in r²SCAN is typically 20 to 30% too narrow, by our tests."], "structure": {"cell": {"a": 7.331, "c": 16.994}, "sites": [["Ac", "3a", 0, 0, 0], ["Sb", "6c", 0, 0, 0.3428], ["Sb", "9d", 0.5, 0, 0.5], ["O", "18h", 0.125, 0.875, 0.1357], ["O", "18h", 0.1313, 0.8687, 0.7193]], "relaxed_in": "r²SCAN", "starting_structure": "a guess, made by putting other elements into another crystal's structure, and relaxing or resizing it with learned potentials"}, "values": {"sites": {"Sb1": {"isomer_shift_mm_per_s": -3.78, "quadrupole_coupling_mm_per_s": 16.91, "Vzz_1e21_V_per_m2": -38.6, "asymmetry": 0, "Vzz_axis": "along c"}, "Sb2": {"isomer_shift_mm_per_s": 8.33, "quadrupole_coupling_mm_per_s": 2.28, "Vzz_1e21_V_per_m2": -5.2, "asymmetry": 0.35, "Vzz_axis": "at 44° to its shortest bond (to O)"}}, "mean_isomer_shift_mm_per_s": 3.49}, "ground_state": {"method": "r²SCAN", "program": "dft", "energy_above_hull_meV_per_atom": 0, "magnetic_order": "none"}, "notes_on_the_results": {"notes": ["By Löwdin's projections, Sb1's valence shell holds 1.68 s and 1.80 p electrons, of which the p orbital along the axis of Vzz holds 0.85 electrons, and the two across it 0.48 each on average; Sb2's valence shell holds 0.97 s and 1.76 p electrons, of which the p orbital along the axis of Vzz holds 0.60 electrons, and the two across it 0.58 each on average. These counts move charge from anions to cations, so they compare only between sites with like neighbours, and to about 0.03 electron. In our tests such counts followed large changes of a gradient, but not always those of about 10%. In a few test crystals an s electron was worth about −19 mm/s of shift, and a p electron +1."]}, "run_times": {"this_property": ["r²SCAN single point with electric field gradients (18 atoms, 175 k-points): 14 s on 4 vCPUs (AMD EPYC).", "r²SCAN single point (18 atoms, 175 k-points): 36 s on 4 vCPUs (Intel Xeon).", "Together these used 3.3 vCPU-minutes."]}}